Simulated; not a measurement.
{"formula": "Li4NiMn3(PO4)4", "space_group": "Pm", "property": "orbital make-up of the electronic states", "method": {"name": "r²SCAN+U (U = 2.4 eV on Ni and 1.7 eV on Mn), with Löwdin's projections of the states", "program": "our DFT code", "known_error": "In our tests on eleven compounds of Cr to Ni, VASP's U, which acts on other orbitals than our DFT code's, gave the d states 1 to 9 points more of the valence edge, in one made the lowest empty state another band's, and moved the d states' centre up by up to 0.4 eV and the anion's p down by up to 0.6 in the five where those were compared, while another choice of orbitals often changes a share by 10 to 60% of itself."}, "notes": ["Our DFT code projects the states on free atoms' orbitals, made orthogonal by Löwdin's method, and our own script averages over energy, so counts and shares are approximate.", "A shell's centre is the mean energy of the middle 80% of its filled states, over all its element's atoms, and its marks are the means around their 10% and 90% points. Its count includes its share of the bonds, so a formally empty shell has one too.", "What a shell has below the lowest energy that is counted, as in the 2s bands of N, O and F, is left out, so its count can be short.", "Energies are from the valence-band top, and states are counted down to −12 eV. A shell may have gaps between its marks, so its centre is a mean and needn't be a level. Weight in a distant band can pull a mark far out, and the centre too.", "The U lowers the filled states of the shell that it acts on and raises the empty ones, so these figures depend on its size.", "The shares of the highest filled and the lowest empty state are means over any states that are degenerate with them. Those within 0.3 eV can differ, since a flatter band nearby can outweigh that state.", "The rest of the states lies in shells that aren't named, such as most elements' outer s, or in no orbital, as between the atoms. Most metals' empty p shells aren't projected on, so their neighbours' counts and shares take in part of that weight.", "The remaining notes are on the crystal's structure and ground state.", "In our tests on oxides, the gap in r²SCAN with a U missed measured ones by 0.5 eV on average, and was about as often too wide as too narrow.", "r²SCAN+U can choose the wrong magnetic order, or give one to a crystal that really has none."], "structure": {"cell": {"a": 4.717, "b": 6.044, "c": 10.341, "beta": 90.01}, "sites": [["Li", "2c", 0, 0.2511, 0], ["Li", "2c", 0.4984, 0.2489, 0.5083], ["Ni", "1a", 0.0226, 0, 0.7258], ["Mn", "1a", 0.4758, 0, 0.2251], ["Mn", "1b", 0.5281, 0.5, 0.7818], ["Mn", "1b", 0.9708, 0.5, 0.2863], ["P", "1a", 0.5926, 0, 0.9055], ["P", "1a", 0.9127, 0, 0.419], ["P", "1b", 0.0865, 0.5, 0.5962], ["P", "1b", 0.4094, 0.5, 0.0944], ["O", "1a", 0.2352, 0, 0.4129], ["O", "1a", 0.2693, 0, 0.8983], ["O", "1a", 0.7076, 0, 0.045], ["O", "1a", 0.7924, 0, 0.5579], ["O", "1b", 0.2155, 0.5, 0.4591], ["O", "1b", 0.2867, 0.5, 0.9562], ["O", "1b", 0.7325, 0.5, 0.0976], ["O", "1b", 0.7636, 0.5, 0.5968], ["O", "2c", 0.2167, 0.295, 0.6663], ["O", "2c", 0.2764, 0.2969, 0.1641], ["O", "2c", 0.7331, 0.2012, 0.8364], ["O", "2c", 0.7771, 0.2017, 0.3484]], "relaxed_in": "r²SCAN+U (U = 2.4 eV on Ni and 1.7 eV on Mn)", "starting_structure": "a calculated one from the Materials Project"}, "values": {"filled_shells": {"Ni 3d": {"electrons_per_atom": 8.2, "centre_eV": -3.49, "lower_mark_eV": -6.0, "upper_mark_eV": -1.9}, "Mn 3d": {"electrons_per_atom": 5.2, "centre_eV": -2.11, "lower_mark_eV": -4.9, "upper_mark_eV": -0.3}, "P 3p": {"electrons_per_atom": 1.1, "centre_eV": -6.46, "lower_mark_eV": -7.3, "upper_mark_eV": -4.0}, "O 2p": {"electrons_per_atom": 5.1, "centre_eV": -4.22, "lower_mark_eV": -7.4, "upper_mark_eV": -1.8}}, "shares_within_0.3_eV_of_the_valence_band_top_percent": {"Mn 3d": 56, "O 2p": 39, "Ni 3d": 1, "P 3p": 1, "the rest": 4}, "shares_within_0.3_eV_of_the_conduction_band_bottom_percent": {"Ni 3d": 87, "O 2p": 8, "P 3p": 1, "the rest": 4}, "shares_of_the_highest_filled_state_percent": {"Mn 3d": 55, "O 2p": 40, "the rest": 4}, "shares_of_the_lowest_empty_state_percent": {"Ni 3d": 88, "O 2p": 6, "P 3p": 2, "the rest": 4}, "other_spins_edge_below_the_valence_band_top_eV": 0.25, "other_spins_edge_above_the_conduction_band_bottom_eV": 1.33, "top_and_bottom_have_opposite_spins": false}, "ground_state": {"method": "r²SCAN+U", "program": "our DFT code", "energy_above_hull_meV_per_atom": 3, "magnetic_order": "ferrimagnetic"}, "run_times": {"this_property": ["Our DFT code, r²SCAN+U single point with density of states (28 atoms, 72 k-points, 648-point k-mesh for the density of states, spin-polarised): 2.4 min on 16 vCPUs (AMD EPYC)."]}}